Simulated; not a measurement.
{"formula": "CsK2UF6", "space_group": "R3", "property": "magnetic ground state among collinear orders", "method": {"name": "r²SCAN+U (U = 1 eV on uranium)", "program": "dft", "known_error": "On oxides and halides of Ce and uranium we have tested it on only two measured magnets, which are too few to give its error."}, "notes": ["The moments are spins alone, and a site's is that within a sphere whose radius is about 0.4 of its atom's shortest bond.", "The values with spin–orbit coupling rest on a further run, with no atom moved and the spins started along c. All the others leave it out. A small change in an actinide's spin doesn't show that the coupling matters little.", "The moments on uranium are the spins alone, without the orbital moment, which opposes the spin and is usually as large or larger. The real moments on uranium, and their order, may be quite different, or they may vanish.", "In our tests on UO₂, CeO₂ and CeF₃, the gap in r²SCAN+U was about 1 to 3 eV too narrow (against the measured gaps in Chen and Kaltsoyannis, J. Phys. Chem. C 126, 11426, 2022; Lukens et al., Chemical Science, 2023; and Itoh et al., Journal of Luminescence, 2009).", "With spin–orbit coupling a gap in r²SCAN+U is usually too narrow, so it needn't be nearer the real one than the gap without."], "caution": "Some of these results are doubtful; see the notes after them.", "values": {"magnetic_order": "ferromagnetic", "kind_of_order_is_decided_in_this_method": false, "net_moment_μB_per_formula_unit": 3.0, "magnetisation_T": 0.16, "site_moments_μB": {"U": 2.45}, "with_spin_orbit": {"sizes_of_spin_moments_μB": {"U": 2.35}, "net_spin_moment_μB_per_formula_unit": 2.9}, "without_it_on_the_same_k_points": {"sizes_of_spin_moments_μB": {"U": 2.45}, "net_spin_moment_μB_per_formula_unit": 3.0}, "list_of_orders": [{"order": "parallel spins", "energy_meV_per_magnetic_atom": 0}, {"order": "spins opposed in none of the U–U pairs at 6.71 Å and all at 6.93 Å", "energy_meV_per_magnetic_atom": 0.1}, {"order": "spins opposed in 2/3 of the U–U pairs at 6.71 Å and 1/3 at 6.93 Å", "energy_meV_per_magnetic_atom": 0.1}, {"order": "spins opposed in 2/3 of the U–U pairs at 6.71 Å and 2/3 at 6.93 Å", "energy_meV_per_magnetic_atom": 0.1}]}, "structure": {"cell": {"a": 6.714, "c": 17.222}, "sites": [["Cs", "3a", 0, 0, 0], ["K", "3a", 0, 0, 0.2204], ["K", "3a", 0, 0, 0.7332], ["U", "3a", 0, 0, 0.5189], ["F", "9b", 0.0332, 0.3397, 0.1275], ["F", "9b", 0.1056, 0.7119, 0.2777]], "relaxed_in": "r²SCAN+U (U = 1 eV on uranium)", "starting_structure": "a calculated one from the Alexandria database"}, "ground_state": {"method": "r²SCAN+U", "program": "dft", "energy_above_hull_meV_per_atom": 54}, "notes_on_the_results": {"notes": ["By their coarse meshes of k-points, the list's energies can be several meV off.", "The lowest orders that were compared lie within 1 meV per magnetic atom of each other, so in this method the crystal would order only below about 10 K, if at all, unless other pairs of spins couple more strongly.", "The magnetic order is undecided, since the lowest states are too close to rank with confidence. One of them has opposed spins and no net moment, and the values are for another.", "This is the lowest state found from five collinear starts. The list's distances and energies, per U, are from rougher runs with fewer k-points, on the structure relaxed from parallel spins. With the full k-points, and relaxed only where that promised a gain, the best other state lies 0.1 meV per U higher. The list leaves out the state without moments, which lies at +2330.", "The electrons with a U may settle in several states, and this is the lowest that a search found in this cell. A run that starts from free atoms' orbitals, with high parallel spins, ends instead in a metal. That lies 80 meV per atom above the lowest state that a search of the orbitals finds, with both on a starting guess that a learned potential had relaxed and DFT hadn't."]}}